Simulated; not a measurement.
{"formula": "BiPdSe", "space_group": "P2_13", "property": "plasma frequency and Fermi velocity", "method": {"name": "r²SCAN", "program": "The DFT code and BoltzTraP2 26.3.1", "known_error": "In our tests on 28 metals, its plasma frequencies missed the measured ones by 13% in the median and were mostly too high, most of all in the magnets Fe and FeSn, at 1.7 and 2.6 times the measured."}, "notes": ["BoltzTraP2 interpolated the bands from 48 irreducible k-points. The sums over the Fermi surface are at 300 K, without spin–orbit coupling. The plasma frequency is Drude's, unscreened. All electrons are taken to have one mean free path λ, which isn't calculated. Correlations that make electrons heavier are left out."], "structure": {"cell": {"a": 6.497}, "sites": [["Bi", "4a", 0.3719, 0.3719, 0.3719], ["Pd", "4a", 0.0105, 0.0105, 0.0105], ["Se", "4a", 0.6184, 0.6184, 0.6184]], "relaxed_in": "r²SCAN", "starting_structure": "a calculated one from the Materials Project"}, "values": {"plasma_frequency_eV": 2.84, "rms_fermi_velocity_1e5_m_per_s": 4.05, "resistivity_times_mean_free_path_1e-16_ohm_m2": 28.0}, "ground_state": {"method": "r²SCAN", "program": "dft", "energy_above_hull_meV_per_atom": 0, "magnetic_order": "none"}, "notes_on_the_results": {"notes": ["On their own k-mesh, these sums have 0.43 states per eV and atom at the Fermi level."]}, "run_times": {"this_property": ["r²SCAN single point with band energies (12 atoms, 250 k-points, bands at 22 k-points): 35 s on 4 vCPUs (AMD EPYC).", "r²SCAN single point with band energies, 2 runs (12 atoms, 250 k-points): 18 s (bands at 48 k-points) and 42 s (bands at 320 k-points) on 16 vCPUs (AMD EPYC).", "BoltzTraP2, band interpolation and Boltzmann transport, 2 runs (12 atoms, 4 bands): 2 s (22 irreducible k-points) and 3 s (48 irreducible k-points) on 4 vCPUs (Intel Xeon).", "Together these used 19 vCPU-minutes."]}}